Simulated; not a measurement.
{"formula": "LaAg", "space_group": "Pm-3m", "property": "formation and cohesive energy", "units": {"formation energy": "eV per atom", "cohesive energy": "eV per atom"}, "notes": ["These energies are for 0 K, without zero-point motion, and without spin–orbit coupling unless their method names it.", "The starting structure is a calculated one from the Materials Project, with 2 atoms in the primitive cell.", "A method without structure_from relaxed the crystal itself. Its time sums all of its runs on this crystal, with any search of magnetic orders. A method with structure_from starts from that ground state, whose runs its time leaves out, and so does one with relaxed_again_from, which then relaxes the crystal by its own method. Runs on elements and free atoms, which many crystals share, are mostly left out too. Machines differ, so like runs' times can differ severalfold. K-points are counted before symmetry."], "calculated": {"learned potentials": [{"method": "MACE-MPA-0 (a learned potential that was trained on PBE), at its own relaxed structure and not DFT's", "program": "UPET 0.3.1; MACE 0.3.16; ASE 3.30", "values": {"formation energy": -0.28}, "vCPU_hours": 0.49, "longest_run": "The learned potentials MACE-MPA-0, PET-MAD, PET-OMat and PET-OMATPES, relaxation in each (4 atoms): 41 s on 4 vCPUs (AMD EPYC)", "time_is_shared_with": ["PET-MAD", "PET-OMATPES", "PET-OMat"]}, {"method": "PET-MAD (a learned potential that was trained on r²SCAN), at its own relaxed structure and not DFT's", "program": "UPET 0.3.1; MACE 0.3.16; ASE 3.30", "values": {"formation energy": -0.256}, "vCPU_hours": 0.49, "longest_run": "The learned potentials MACE-MPA-0, PET-MAD, PET-OMat and PET-OMATPES, relaxation in each (4 atoms): 41 s on 4 vCPUs (AMD EPYC)", "time_is_shared_with": ["PET-OMATPES", "PET-OMat", "MACE-MPA-0"]}, {"method": "PET-OMat (a learned potential that was trained on PBE), at its own relaxed structure and not DFT's", "program": "UPET 0.3.1; MACE 0.3.16; ASE 3.30", "values": {"formation energy": -0.264}, "vCPU_hours": 0.49, "longest_run": "The learned potentials MACE-MPA-0, PET-MAD, PET-OMat and PET-OMATPES, relaxation in each (4 atoms): 41 s on 4 vCPUs (AMD EPYC)", "time_is_shared_with": ["PET-MAD", "PET-OMATPES", "MACE-MPA-0"]}, {"method": "PET-OMATPES (a learned potential that was trained on r²SCAN), at its own relaxed structure and not DFT's", "program": "UPET 0.3.1; MACE 0.3.16; ASE 3.30", "values": {"formation energy": -0.276}, "vCPU_hours": 0.49, "longest_run": "The learned potentials MACE-MPA-0, PET-MAD, PET-OMat and PET-OMATPES, relaxation in each (4 atoms): 41 s on 4 vCPUs (AMD EPYC)", "time_is_shared_with": ["PET-MAD", "PET-OMat", "MACE-MPA-0"]}], "the local density approximation": [{"method": "LDA", "program": "our DFT code", "notes": ["Its PAW files were made for PBE, and in tests two programs' LDA formation energies typically differed by 0.01 eV per atom, and by 0.02 in oxides."], "values": {"formation energy": -0.217}, "vCPU_hours": 0.059, "longest_run": "Our DFT code, LDA relaxation (2 atoms, 4,394 k-points, 4 steps): 15 s on 4 vCPUs (Intel Xeon)"}], "GGAs": [{"method": "AM05", "program": "VASP 6.6.1", "values": {"formation energy": -0.216}}, {"method": "BLYP", "program": "our DFT code", "values": {"formation energy": -0.367}, "vCPU_hours": 0.074, "longest_run": "Our DFT code, BLYP single point (4 atoms, 512 k-points, spin-polarised, light settings): 15 s on 4 vCPUs (Intel Xeon)"}, {"method": "PBE", "program": "VASP 6.6.1", "values": {"formation energy": -0.265}}, {"method": "PBE", "program": "our DFT code", "values": {"formation energy": -0.266}, "vCPU_hours": 0.054, "longest_run": "Our DFT code, PBE single point (4 atoms, 512 k-points, spin-polarised, light settings): 7 s on 4 vCPUs (AMD EPYC)"}, {"method": "PBEsol", "program": "our DFT code", "values": {"formation energy": -0.225}, "vCPU_hours": 0.057, "longest_run": "Our DFT code, PBEsol single point (4 atoms, 512 k-points, spin-polarised, light settings): 11 s on 4 vCPUs (Intel Xeon)"}, {"method": "PBEsol", "program": "VASP 6.6.1", "values": {"formation energy": -0.226}}, {"method": "revPBE", "program": "our DFT code", "values": {"formation energy": -0.272}, "vCPU_hours": 0.07, "longest_run": "Our DFT code, revPBE single point (4 atoms, 512 k-points, spin-polarised, light settings): 12 s on 4 vCPUs (Intel Xeon)"}, {"method": "RPBE", "program": "our DFT code", "values": {"formation energy": -0.275}, "vCPU_hours": 0.089, "longest_run": "Our DFT code, RPBE single point (4 atoms, 512 k-points, spin-polarised, light settings): 17 s on 4 vCPUs (Intel Xeon)"}], "GGAs with dispersion forces": [{"method": "BEEF-vdW", "program": "VASP 6.6.1", "values": {"formation energy": -0.273}}, {"method": "optB86b-vdW", "program": "VASP 6.6.1", "values": {"formation energy": -0.263}}, {"method": "optB88-vdW", "program": "VASP 6.6.1", "values": {"formation energy": -0.305}}, {"method": "PBE+D3", "program": "our DFT code", "values": {"formation energy": -0.221}, "vCPU_hours": 0.06, "longest_run": "Our DFT code, PBE+D3 single point (4 atoms, 512 k-points, spin-polarised, light settings): 7 s on 4 vCPUs (AMD EPYC)"}, {"method": "rev-vdW-DF2", "program": "VASP 6.6.1", "values": {"formation energy": -0.274}}, {"method": "revPBE+D3", "program": "our DFT code", "values": {"formation energy": -0.173}, "vCPU_hours": 0.081, "longest_run": "Our DFT code, revPBE+D3 relaxation (2 atoms, 13×13×13 k-mesh, 6 steps): 14 s on 4 vCPUs (Intel Xeon)"}, {"method": "rVV10", "program": "VASP 6.6.1", "values": {"formation energy": -0.283}}, {"method": "vdW-DF-cx", "program": "VASP 6.6.1", "values": {"formation energy": -0.245}}, {"method": "vdW-DF2", "program": "VASP 6.6.1", "values": {"formation energy": -0.381}}, {"method": "vdW-DF3-opt2", "program": "VASP 6.6.1", "values": {"formation energy": -0.272}}, {"method": "BEEF-vdW, with its ensemble's spread", "program": "VASP 6.6.1", "relaxed_again_from": "r²SCAN", "uncertainty_of_the_calculation": {"formation energy": 0.08}, "values": {"formation energy": -0.273}}], "meta-GGAs": [{"method": "LAK", "program": "VASP 6.6.1", "values": {"formation energy": -0.165}, "notes_on_the_results": {"notes": ["Its formation energy is from double hcp La (space group P6_3/mmc, antiferromagnetic in LAK, unlike the real metal) and fcc Ag (space group Fm-3m)."]}}, {"method": "MS2", "program": "VASP 6.6.1", "values": {"formation energy": -0.216}}, {"method": "revTPSS", "program": "VASP 6.6.1", "notes": ["In our tests this functional took one or more elements, which it isn't run on, to energies that seem too low by over 0.1 eV per atom. A compound could do the same."], "values": {"formation energy": -0.184}}, {"method": "r²SCAN", "program": "our DFT code", "values": {"formation energy": -0.26, "cohesive energy": 3.66}, "vCPU_hours": 0.1, "longest_run": "Our DFT code, r²SCAN relaxation (2 atoms, 4,000 k-points, 4 steps): 17 s on 4 vCPUs (Intel Xeon 6975P-C)"}, {"method": "r²SCAN", "program": "VASP 6.6.1", "values": {"formation energy": -0.261, "cohesive energy": 3.66}}, {"method": "r²SCAN", "program": "ABINIT 10.8.3", "values": {"formation energy": -0.258}}, {"method": "r²SCAN+D3", "program": "our DFT code", "values": {"formation energy": -0.24}, "vCPU_hours": 0.11, "longest_run": "Our DFT code, r²SCAN+D3 single point (4 atoms, 512 k-points, spin-polarised, light settings): 24 s on 4 vCPUs (Intel Xeon)"}, {"method": "r²SCAN+D4", "program": "our DFT code", "values": {"formation energy": -0.241}, "vCPU_hours": 0.12, "longest_run": "Our DFT code, r²SCAN+D4 relaxation (2 atoms, 4,000 k-points, 4 steps): 21 s on 4 vCPUs (Intel Xeon)"}, {"method": "r²SCAN+rVV10", "program": "our DFT code", "values": {"formation energy": -0.242, "cohesive energy": 3.94}, "vCPU_hours": 0.16, "longest_run": "Our DFT code, r²SCAN+rVV10 single point (4 atoms, 512 k-points, spin-polarised, light settings): 27 s on 4 vCPUs (AMD EPYC)"}, {"method": "SCAN", "program": "VASP 6.6.1", "values": {"formation energy": -0.31}}], "hybrid functionals": [{"method": "B3LYP", "program": "our DFT code", "values": {"formation energy": -0.365}, "vCPU_hours": 0.68, "longest_run": "Our DFT code, B3LYP relaxation (2 atoms, 864 k-points, 4 steps): 2.1 min on 16 vCPUs (Intel Xeon)"}, {"method": "HSE06", "program": "our DFT code", "values": {"formation energy": -0.274}, "vCPU_hours": 0.41, "longest_run": "Our DFT code, HSE06 relaxation (2 atoms, 864 k-points, 4 steps): 70 s on 16 vCPUs (AMD EPYC)"}, {"method": "HSE06", "program": "VASP 6.6.1", "values": {"formation energy": -0.277}}, {"method": "HSE06+D3", "program": "our DFT code", "values": {"formation energy": -0.237}, "vCPU_hours": 0.53, "longest_run": "Our DFT code, HSE06+D3 relaxation (2 atoms, 864 k-points, 4 steps): 82 s on 16 vCPUs (AMD EPYC)"}, {"method": "HSEsol", "program": "our DFT code", "values": {"formation energy": -0.256}, "vCPU_hours": 0.48, "longest_run": "Our DFT code, HSEsol relaxation (2 atoms, 864 k-points, 4 steps): 83 s on 16 vCPUs (AMD EPYC)"}, {"method": "PBE0", "program": "our DFT code", "values": {"formation energy": -0.283}, "vCPU_hours": 0.61, "longest_run": "Our DFT code, PBE0 relaxation (2 atoms, 864 k-points, 4 steps): 1.9 min on 16 vCPUs (Intel Xeon)"}, {"method": "r²SCAN0", "program": "our DFT code", "values": {"formation energy": -0.291}, "vCPU_hours": 1.0, "longest_run": "Our DFT code, r²SCAN0 relaxation (2 atoms, 864 k-points, 4 steps): 3.4 min on 16 vCPUs (AMD EPYC)"}, {"method": "r²SCANh", "program": "our DFT code", "values": {"formation energy": -0.273}, "vCPU_hours": 0.39, "longest_run": "Our DFT code, r²SCANh relaxation (2 atoms, 864 k-points, 3 steps): 65 s on 16 vCPUs (AMD EPYC)"}], "the RPA": [{"method": "RPA", "program": "VASP 6.6.1", "structure_from": "r²SCAN", "uncertainty_of_the_calculation": {"formation energy": 0.04}, "notes": ["The RPA's orbitals, r²SCAN's and not PBEsol's, were chosen here partly because they matched measured energies and volumes slightly better, in tests that may have included this crystal."], "values": {"formation energy": -0.18}}]}, "without_a_value": [{"methods": ["r²SCAN-L in VASP"], "why": "Our set-up doesn't run it."}, {"methods": ["OFR2 in VASP"], "why": "Our set-up doesn't run it."}, {"methods": ["AFQMC on cohesion, on r²SCAN in our DFT code"], "why": "Our set-up doesn't run it: AFQMC isn't set up for La, for want of an atomic dataset with which its Hartree–Fock and RPA parts are known to be sound."}, {"methods": ["diffusion Monte Carlo on cohesion, on r²SCAN in our DFT code"], "why": "Our set-up doesn't run it: As it's set up here, diffusion Monte Carlo takes only an insulator without moments, and this crystal isn't one."}]}